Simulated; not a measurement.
{"subject": "A step of wet etching: the Si–O bond of Si(OSiH₃)F₂–OSiH₃, attacked in water by water, helped by F⁻, with 3 further water molecules", "context": "The cluster is a free molecule that stands for one site of SiO₂, with no lattice to hold it. The etchant is met in ammonium fluoride. Clusters and etchants are crossed systematically, so this needn't be a workable etch, and one step's rate isn't a film's etch rate.", "cluster_smiles": "F[Si:1](F)(O[SiH3])[O:2][SiH3]", "etchant_smiles": "[OH2:3].[F-]", "numbered_atoms": "1 is the centre, 2 leaves it, and 3 or an atom like it attacks. Protons on N, O, S and halogens are free to move, so the names are of the starting forms.", "total_charge": -1, "method": {"search": "A learned potential (OrbMol-v2), with a correction for the solvent that we fitted to DFT, searched at random for the complexes, intermediates and saddles, with protons passing directly or by way of the other molecules. It kept only paths on which the named etchant breaks the named bond, though a water may bind the centre too, and which leave the cluster's other bonds whole. So an attack by another of the molecules, on another bond or on a capping group may be faster. Most of that search ran on a quicker network that we taught to copy the potential, which then refined the lowest. All structures are closed shells, so no path by way of radicals, or of the solid's own electrons and holes, was searched.", "structures_and_vibrations": "B3LYP-D4 in PySCF, in a C-PCM continuum of water with SMD's radii (but at least 2 Å for metals), then converged the lowest candidates, followed each saddle downhill to both its ends by relaxations in short steps, and gave the vibrations, by differences of its forces. Its basis is def2-SVP on H to F, and def2-TZVP on heavier atoms without the main groups' f functions, with diffuse functions on N, chalcogens and halogens. Every structure, vibration and energy here is from DFT or beyond. ", "energies": "Final energies are single points by PySCF, in the def2-TZVPD basis with density fitting, in SMD's continuum of water at 25 °C, with SMD18's radii for Br and I and at least 2 Å for each metal. Elements past Kr have def2's scalar-relativistic core potentials, and there is no other relativity, no spin–orbit coupling and no counterpoise correction. The second continuum is C-PCM, with 1.2 times the van der Waals radii (1.32 Å for H, and at least 2.4 Å for metals) and no surface tensions. The values in a vacuum are on the same structures. There most ions with two or more negative charges don't bind their last electrons, which only the basis holds in. CCSD(T) is a composite estimate of its basis limit in a vacuum, with ωB97M-V's solvation energy added: Hartree–Fock in quadruple zeta, MP2's correlation extrapolated from triple and quadruple zeta (both by PySCF), and Psi4's DLPNO-CCSD(T) less its local MP2 in triple zeta, with its normal cut-offs, but for a tight one on pairs and looser ones on triples. The bases are jun-cc-pV(n+d)Z for H, B to F and Al to Cl, cc-pwCVnZ for the d block, and aug-cc-pwCVnZ less its highest diffuse shell for the heavier p block, with core potentials from Cu on. The d block's outer cores and the heavier p block's d shells are correlated, and other cores are frozen. On 14 small reactions of ours, the local approximation was 0.014 eV (0.6% of their mean size) from canonical CCSD(T) on average, and at most 0.04 eV (3%), and bound every complex a little too weakly.", "charges_and_bond_orders": "Charges, Wiberg's bond orders (both in intrinsic atomic orbitals) and frontier levels are ωB97M-V's in SMD. Atoms are numbered by their lines in that point's own structure, and angles are in degrees.", "free_energies": "A free energy adds to each method's energy the zero-point and thermal terms of a rigid rotor and harmonic oscillator, with Grimme's free-rotor entropy for soft modes, at 1 mol/L. Each state is the lowest arrangement that was found for it, with no symmetry number or entropy of conformers, so values are for one bond. Changes of conformer and of hydrogen bonds, the moves of protons away from an intermediate's centre or within the reactants' and products' complexes, and a metal's uptake of water are all taken to be fast.", "barriers_and_rates": "The barrier is the largest rise in free energy along the path, from the separate reactants, their complex, or any intermediate that is reached before that rise's top. B3LYP-D4, with estimated thermal terms, judges which minima off the path are so reached. But where such a minimum seemed deep enough to raise the barrier, and its way in lay within about 30 kJ/mol of that top, ωB97M-V at 25 °C settles it for all methods. Every method's barrier is along the path that is lowest by ωB97M-V, which needn't be its own lowest. Rates are Eyring's, with no tunnelling or recrossing. The continuum is that of pure water at 25 °C at every temperature, which is a rough stand-in for a hot or concentrated bath, and its own entropy is counted in the energy. Bringing molecules together costs a gas's entropy here, so a barrier from the separate reactants probably grows too fast with temperature, by roughly 15 kJ/mol in 100 K, and these rates give no reliable activation energy."}, "known_errors": "These calculations missed their check against measurements, in every method. On 31 measured rates of molecules in water, ωB97M-V's barriers are 13 kJ/mol (17%) off on average, which is over a hundredfold in rate. It orders 49 of 53 clearly different pairs of molecules' rates rightly, but its differences are about as far off as the measured ones are large. Against 19 etch rates of Si, Ge and their compounds, each taken as one site's barrier, it's 27 kJ/mol (30%) off, and orders only 16 of 21 clear pairs rightly, so it doesn't predict selectivities. Its 22 activation energies are 30 kJ/mol (51%) too low on average. No molecule tested an oxidation, fluoride's attack on Si, or any bond of Si or Ge but Si–O, and nothing tested HfO₂, ZrO₂, a low-k film or any III–V compound but AlN. For Si–O bonds, ωB97M-V's barriers are 13 kJ/mol (19%) too high on average for four methylsiloxanes with H₃O⁺ and OH⁻, but 30 (30%) too low against six etch rates of silica. Water's own path also runs in such a bath, so a barrier above water's doesn't mean that this etchant slows the step. In our own tests, three new searches in place of the one, with an earlier and less thorough way of following them up, moved 102 barriers by 4 kJ/mol (6%) on average, 13 of them by over 10, and by at most 26. Converging and vibrating the structures again in a triple-zeta basis on every atom moved 21 smaller cases' barriers by 1.2 kJ/mol (1.4%) on average, and by at most 4. The forces leave out the grid's response. Adding it, on a finer grid, moved 34 structures' free energies by 0.3 kJ/mol on average (0.4% of a typical barrier), and by at most 3.", "separate_reactants": {"about": "The zero of every level is the cluster alone at 1 mol/L, and the etchant together with its waters at 1 mol/L, each in the continuum. The etchant's waters are arranged as in a further search, for forms with fewer hydrogen bonds, whose softer vibrations lower the free energy. ", "cluster": {"centre": "Si2", "centre's_charge": 2.09, "centre's_neighbours": [{"atoms": "Si2–O6", "group": "O(Si), which leaves", "length_ang": 1.59, "bond_order": 0.78, "charge": -1.02, "hydrogen_bonds_accepted": 0}, {"atoms": "Si2–F1", "group": "F", "length_ang": 1.597, "bond_order": 0.64, "charge": -0.58, "hydrogen_bonds_accepted": 0, "angle_from_the_leaving_atom": 109}, {"atoms": "Si2–F3", "group": "F", "length_ang": 1.596, "bond_order": 0.64, "charge": -0.58, "hydrogen_bonds_accepted": 0, "angle_from_the_leaving_atom": 109}, {"atoms": "Si2–O4", "group": "O(Si)", "length_ang": 1.589, "bond_order": 0.78, "charge": -1.02, "hydrogen_bonds_accepted": 0, "angle_from_the_leaving_atom": 115}], "highest_filled_eV": -11.351, "lowest_empty_eV": 0.655, "imaginary_modes_counted_as_real_per_cm": ["36i"]}, "etchant_with_its_waters": {"molecules": "F⁻ + 4 H₂O", "highest_filled_eV": -11.175, "imaginary_modes_counted_as_real_per_cm": ["52i", "10i"]}}, "mechanism": "associative: the centre takes a new group, and the bond breaks afterwards", "lowest_path_found": [{"point": "the reactants' complex", "molecules": "Si₃H₆O₂F₂ + F⁻ + 4 H₂O", "free_energy_at_25_C_kJ_per_mol": {"ωB97M-V": 32.1, "PBE0-D3(BJ)": 41.0, "r²SCAN-D4": 29.0, "LC-ωPBE-D3(BJ)": 41.5, "ωB97M-V in C-PCM": 36.2}, "energy_without_thermal_terms_by_ωB97M-V_kJ_per_mol": -52.8, "centre": "Si2", "centre's_charge": 2.04, "centre's_neighbours": [{"atoms": "Si2–O6", "group": "O(Si), which leaves", "length_ang": 1.601, "bond_order": 0.77, "charge": -1.01, "hydrogen_bonds_accepted": 0}, {"atoms": "Si2–F1", "group": "F", "length_ang": 1.612, "bond_order": 0.61, "charge": -0.59, "hydrogen_bonds_accepted": 0, "angle_from_the_leaving_atom": 104}, {"atoms": "Si2–F3", "group": "F", "length_ang": 1.598, "bond_order": 0.64, "charge": -0.57, "hydrogen_bonds_accepted": 0, "angle_from_the_leaving_atom": 113}, {"atoms": "Si2–O4", "group": "O(Si)", "length_ang": 1.601, "bond_order": 0.77, "charge": -1.01, "hydrogen_bonds_accepted": 0, "angle_from_the_leaving_atom": 118}]}, {"point": "saddle 1", "what": "Between the two ends of its descents, Si2–O8 forms.", "unstable_mode_per_cm": "168i", "that_mode_mostly_changes": ["Si2–O8"], "free_energy_at_25_C_kJ_per_mol": {"ωB97M-V": 58.8, "PBE0-D3(BJ)": 64.2, "r²SCAN-D4": 54.3, "LC-ωPBE-D3(BJ)": 66.4, "ωB97M-V in C-PCM": 54.1}, "energy_without_thermal_terms_by_ωB97M-V_kJ_per_mol": -31.4, "centre": "Si2", "centre's_charge": 2.01, "centre's_neighbours": [{"atoms": "Si2–O6", "group": "O(Si), which leaves", "length_ang": 1.616, "bond_order": 0.74, "charge": -1.01, "hydrogen_bonds_accepted": 0}, {"atoms": "Si2–F1", "group": "F", "length_ang": 1.634, "bond_order": 0.59, "charge": -0.61, "hydrogen_bonds_accepted": 0, "angle_from_the_leaving_atom": 100}, {"atoms": "Si2–F3", "group": "F", "length_ang": 1.606, "bond_order": 0.63, "charge": -0.58, "hydrogen_bonds_accepted": 0, "angle_from_the_leaving_atom": 116}, {"atoms": "Si2–O4", "group": "O(Si)", "length_ang": 1.611, "bond_order": 0.75, "charge": -1.01, "hydrogen_bonds_accepted": 0, "angle_from_the_leaving_atom": 120}, {"atoms": "Si2–O8", "group": "OH₂", "length_ang": 2.343, "bond_order": 0.2, "charge": -0.78, "hydrogen_bonds_accepted": 0, "angle_from_the_leaving_atom": 82}]}, {"point": "intermediate 1", "what": "an adduct", "molecules": "Si₃H₇O₃F₂⁻ + HF + 3 H₂O", "free_energy_at_25_C_kJ_per_mol": {"ωB97M-V": 21.5, "PBE0-D3(BJ)": 22.8, "r²SCAN-D4": 12.3, "LC-ωPBE-D3(BJ)": 25.6, "ωB97M-V in C-PCM": 18.8}, "energy_without_thermal_terms_by_ωB97M-V_kJ_per_mol": -54.6, "centre": "Si2", "centre's_charge": 1.96, "centre's_neighbours": [{"atoms": "Si2–O6", "group": "O(Si), which leaves", "length_ang": 1.661, "bond_order": 0.68, "charge": -1.02, "hydrogen_bonds_accepted": 0}, {"atoms": "Si2–F1", "group": "F", "length_ang": 1.708, "bond_order": 0.49, "charge": -0.64, "hydrogen_bonds_accepted": 0, "angle_from_the_leaving_atom": 91}, {"atoms": "Si2–F3", "group": "F", "length_ang": 1.713, "bond_order": 0.49, "charge": -0.65, "hydrogen_bonds_accepted": 0, "angle_from_the_leaving_atom": 92}, {"atoms": "Si2–O4", "group": "O(Si)", "length_ang": 1.662, "bond_order": 0.68, "charge": -1.02, "hydrogen_bonds_accepted": 0, "angle_from_the_leaving_atom": 119}, {"atoms": "Si2–O8", "group": "OH₂", "length_ang": 1.704, "bond_order": 0.61, "charge": -0.77, "hydrogen_bonds_accepted": 0, "angle_from_the_leaving_atom": 120}], "imaginary_modes_counted_as_real_per_cm": ["8i", "2i"]}, {"point": "saddle 2", "what": "Between the two ends of its descents, H26 moves from O12 to F9.", "unstable_mode_per_cm": "122i", "that_mode_mostly_changes": [], "free_energy_at_25_C_kJ_per_mol": {"ωB97M-V": 38.2, "PBE0-D3(BJ)": 41.3, "r²SCAN-D4": 31.7, "LC-ωPBE-D3(BJ)": 41.8, "ωB97M-V in C-PCM": 33.6}, "energy_without_thermal_terms_by_ωB97M-V_kJ_per_mol": -42.0, "centre": "Si2", "centre's_charge": 1.95, "centre's_neighbours": [{"atoms": "Si2–O6", "group": "O(Si), which leaves", "length_ang": 1.658, "bond_order": 0.68, "charge": -1.03, "hydrogen_bonds_accepted": 0}, {"atoms": "Si2–F1", "group": "F", "length_ang": 1.643, "bond_order": 0.59, "charge": -0.6, "hydrogen_bonds_accepted": 0, "angle_from_the_leaving_atom": 117}, {"atoms": "Si2–F3", "group": "F", "length_ang": 1.724, "bond_order": 0.49, "charge": -0.63, "hydrogen_bonds_accepted": 0, "angle_from_the_leaving_atom": 92}, {"atoms": "Si2–O4", "group": "O(Si)", "length_ang": 1.654, "bond_order": 0.69, "charge": -1.02, "hydrogen_bonds_accepted": 0, "angle_from_the_leaving_atom": 122}, {"atoms": "Si2–O12", "group": "OH", "length_ang": 1.789, "bond_order": 0.5, "charge": -0.78, "hydrogen_bonds_accepted": 2, "angle_from_the_leaving_atom": 92}], "other_changing_bonds": [{"atoms": "F9–H26", "length_ang": 1.119, "bond_order": 0.43}, {"atoms": "O12–H26", "length_ang": 1.232, "bond_order": 0.4}]}, {"point": "intermediate 2", "what": "an adduct", "molecules": "Si₃H₇O₃F₂⁻ + HF + 3 H₂O", "free_energy_at_25_C_kJ_per_mol": {"ωB97M-V": 25.6, "PBE0-D3(BJ)": 28.1, "r²SCAN-D4": 18.8, "LC-ωPBE-D3(BJ)": 31.0, "ωB97M-V in C-PCM": 20.7}, "energy_without_thermal_terms_by_ωB97M-V_kJ_per_mol": -67.7, "centre": "Si2", "centre's_charge": 1.94, "centre's_neighbours": [{"atoms": "Si2–O6", "group": "O(Si), which leaves", "length_ang": 1.676, "bond_order": 0.65, "charge": -1.01, "hydrogen_bonds_accepted": 1}, {"atoms": "Si2–F1", "group": "F", "length_ang": 1.709, "bond_order": 0.48, "charge": -0.62, "hydrogen_bonds_accepted": 1, "angle_from_the_leaving_atom": 90}, {"atoms": "Si2–F3", "group": "F", "length_ang": 1.742, "bond_order": 0.47, "charge": -0.64, "hydrogen_bonds_accepted": 0, "angle_from_the_leaving_atom": 90}, {"atoms": "Si2–O4", "group": "O(Si)", "length_ang": 1.66, "bond_order": 0.69, "charge": -1.02, "hydrogen_bonds_accepted": 0, "angle_from_the_leaving_atom": 119}, {"atoms": "Si2–O12", "group": "OH", "length_ang": 1.681, "bond_order": 0.69, "charge": -0.87, "hydrogen_bonds_accepted": 1, "angle_from_the_leaving_atom": 119}]}, {"point": "saddle 3", "what": "Between the two ends of its descents, Si2–O6 breaks and H24 moves from F9 to O6.", "unstable_mode_per_cm": "143i", "that_mode_mostly_changes": ["Si2–O6"], "free_energy_at_25_C_kJ_per_mol": {"ωB97M-V": 58.0, "PBE0-D3(BJ)": 60.1, "r²SCAN-D4": 50.4, "LC-ωPBE-D3(BJ)": 64.4, "ωB97M-V in C-PCM": 51.3}, "energy_without_thermal_terms_by_ωB97M-V_kJ_per_mol": -32.3, "centre": "Si2", "centre's_charge": 2.0, "centre's_neighbours": [{"atoms": "Si2–O6", "group": "OH(Si), which leaves", "length_ang": 2.302, "bond_order": 0.2, "charge": -0.89, "hydrogen_bonds_accepted": 0}, {"atoms": "Si2–F1", "group": "F", "length_ang": 1.61, "bond_order": 0.62, "charge": -0.58, "hydrogen_bonds_accepted": 0, "angle_from_the_leaving_atom": 79}, {"atoms": "Si2–F3", "group": "F", "length_ang": 1.641, "bond_order": 0.58, "charge": -0.61, "hydrogen_bonds_accepted": 0, "angle_from_the_leaving_atom": 175}, {"atoms": "Si2–O4", "group": "O(Si)", "length_ang": 1.621, "bond_order": 0.71, "charge": -1.01, "hydrogen_bonds_accepted": 0, "angle_from_the_leaving_atom": 80}, {"atoms": "Si2–O11", "group": "OH", "length_ang": 1.614, "bond_order": 0.8, "charge": -0.92, "hydrogen_bonds_accepted": 1, "angle_from_the_leaving_atom": 85}], "other_changing_bonds": [{"atoms": "O6–H24", "length_ang": 1.029, "bond_order": 0.64}, {"atoms": "F9–H24", "length_ang": 1.441, "bond_order": 0.19}]}, {"point": "the products' complex", "molecules": "Si₂H₄O₂F₂ + SiH₄O + F⁻ + 3 H₂O", "free_energy_at_25_C_kJ_per_mol": {"ωB97M-V": 40.2, "PBE0-D3(BJ)": 36.7, "r²SCAN-D4": 31.4, "LC-ωPBE-D3(BJ)": 43.1, "ωB97M-V in C-PCM": 36.8}, "energy_without_thermal_terms_by_ωB97M-V_kJ_per_mol": -43.5, "centre": "Si2", "centre's_charge": 2.05, "centre's_neighbours": [{"atoms": "Si2–O6", "group": "OH(Si), which leaves", "length_ang": 4.389, "bond_order": 0, "charge": -0.96, "hydrogen_bonds_accepted": 0}, {"atoms": "Si2–F1", "group": "F", "length_ang": 1.602, "bond_order": 0.64, "charge": -0.58, "hydrogen_bonds_accepted": 0}, {"atoms": "Si2–F3", "group": "F", "length_ang": 1.602, "bond_order": 0.63, "charge": -0.58, "hydrogen_bonds_accepted": 0}, {"atoms": "Si2–O4", "group": "O(Si)", "length_ang": 1.595, "bond_order": 0.76, "charge": -1.02, "hydrogen_bonds_accepted": 0}, {"atoms": "Si2–O11", "group": "OH", "length_ang": 1.595, "bond_order": 0.84, "charge": -0.94, "hydrogen_bonds_accepted": 1}]}], "barrier": {"at_25_C_kJ_per_mol": {"ωB97M-V": 58.8, "PBE0-D3(BJ)": 64.2, "r²SCAN-D4": 54.3, "LC-ωPBE-D3(BJ)": 66.4, "ωB97M-V in C-PCM": 54.1}, "range_over_the_methods_kJ_per_mol": 12.3, "that_range_as_percent_of_ωB97M-V's_barrier": 21, "by_ωB97M-V_it_runs": "from the separate reactants to saddle 1", "its_parts_by_ωB97M-V_kJ_per_mol": {"energy_in_a_vacuum": -74.7, "the_continuum": 43.3, "zero_point_energy": 17.0, "thermal_enthalpy": -8.2, "minus_T_times_entropy": 81.4}, "the_same_rise_by_the_structures'_B3LYP-D4_kJ_per_mol": 61.9}, "rates": [{"celsius": 25, "barrier_by_ωB97M-V_kJ_per_mol": 58.8, "log10_of_the_rate_per_second_with_1_mol_per_L_of_etchant": {"ωB97M-V": 2.5, "PBE0-D3(BJ)": 1.6, "r²SCAN-D4": 3.3, "LC-ωPBE-D3(BJ)": 1.2, "ωB97M-V in C-PCM": 3.3}, "log10_of_the_dilute_rate_constant_from_the_separate_reactants_by_ωB97M-V_L_per_mol_s": 2.5}, {"celsius": 80, "barrier_by_ωB97M-V_kJ_per_mol": 72.7, "log10_of_the_rate_per_second_with_1_mol_per_L_of_etchant": {"ωB97M-V": 2.1, "PBE0-D3(BJ)": 1.3, "r²SCAN-D4": 2.8, "LC-ωPBE-D3(BJ)": 1.0, "ωB97M-V in C-PCM": 2.8}}], "other_minima": [{"point": "intermediate 3", "what": "an adduct", "molecules": "Si₃H₆O₂F₃⁻ + 4 H₂O", "free_energy_at_25_C_kJ_per_mol": {"ωB97M-V": 4.9, "PBE0-D3(BJ)": 13.2, "r²SCAN-D4": 2.5, "LC-ωPBE-D3(BJ)": 15.1, "ωB97M-V in C-PCM": 2.1}, "energy_without_thermal_terms_by_ωB97M-V_kJ_per_mol": -85.6, "centre": "Si2", "centre's_charge": 1.99, "centre's_neighbours": [{"atoms": "Si2–O6", "group": "O(Si), which leaves", "length_ang": 1.664, "bond_order": 0.67, "charge": -1.02, "hydrogen_bonds_accepted": 1}, {"atoms": "Si2–F1", "group": "F", "length_ang": 1.706, "bond_order": 0.49, "charge": -0.61, "hydrogen_bonds_accepted": 1, "angle_from_the_leaving_atom": 91}, {"atoms": "Si2–F3", "group": "F", "length_ang": 1.638, "bond_order": 0.6, "charge": -0.59, "hydrogen_bonds_accepted": 0, "angle_from_the_leaving_atom": 120}, {"atoms": "Si2–O4", "group": "O(Si)", "length_ang": 1.665, "bond_order": 0.67, "charge": -1.01, "hydrogen_bonds_accepted": 1, "angle_from_the_leaving_atom": 120}, {"atoms": "Si2–F9", "group": "F", "length_ang": 1.72, "bond_order": 0.49, "charge": -0.63, "hydrogen_bonds_accepted": 0, "angle_from_the_leaving_atom": 91}]}], "ways_into_side_wells": [{"from": "the reactants' complex", "to": "intermediate 3", "point": "held point 1", "what": "No lower saddle was found for this part, in which Si2–F9 forms. In its place this is the structure relaxed with Si2–F9 held apart, from which DFT falls to the bonded side when it's let go.", "force_left_on_that_bond_eV_per_ang": 0.06, "free_energy_at_25_C_kJ_per_mol": {"ωB97M-V": 62.0, "PBE0-D3(BJ)": 63.3, "r²SCAN-D4": 56.4, "LC-ωPBE-D3(BJ)": 66.3, "ωB97M-V in C-PCM": 60.1}, "energy_without_thermal_terms_by_ωB97M-V_kJ_per_mol": -23.7, "centre": "Si2", "centre's_charge": 2.07, "centre's_neighbours": [{"atoms": "Si2–O6", "group": "O(Si), which leaves", "length_ang": 1.588, "bond_order": 0.78, "charge": -1.01, "hydrogen_bonds_accepted": 0}, {"atoms": "Si2–F1", "group": "F", "length_ang": 1.596, "bond_order": 0.64, "charge": -0.57, "hydrogen_bonds_accepted": 0, "angle_from_the_leaving_atom": 109}, {"atoms": "Si2–F3", "group": "F", "length_ang": 1.601, "bond_order": 0.64, "charge": -0.58, "hydrogen_bonds_accepted": 0, "angle_from_the_leaving_atom": 109}, {"atoms": "Si2–O4", "group": "O(Si)", "length_ang": 1.591, "bond_order": 0.78, "charge": -1.01, "hydrogen_bonds_accepted": 0, "angle_from_the_leaving_atom": 116}, {"atoms": "Si2–F9", "group": "F", "length_ang": 3.678, "bond_order": 0, "charge": -0.71, "hydrogen_bonds_accepted": 2, "angle_from_the_leaving_atom": 61}]}], "net_reaction": {"about": "That bond's reaction with the neutral reagent, between separate molecules in the continuum with no explicit water, each at 1 mol/L but for water, which is pure. Against eight measured equilibria, ωB97M-V's net reactions are 28 kJ/mol (109%) too favourable for the four in which HF replaces a borate's OH, and 6 (47%) off on average for the rest.", "smiles": "F[Si](F)(O[SiH3])O[SiH3] + O >> O[SiH3] + O[Si](F)(F)O[SiH3]", "free_energy_at_25_C_kJ_per_mol": {"ωB97M-V": 6.5, "PBE0-D3(BJ)": 7.6, "r²SCAN-D4": 5.5, "LC-ωPBE-D3(BJ)": 9.4, "CCSD(T)": 9.1, "ωB97M-V in C-PCM": 7.0}, "energy_without_thermal_terms_by_ωB97M-V_kJ_per_mol": 17.1}, "other_saddles_or_held_points": {"about": "These are the structures' own B3LYP-D4 energies, with no thermal terms, above the reactants' complex. None is on the paths above.", "list": [{"between": ["intermediate 3", "an adduct"], "is_a_saddle": true, "energy_kJ_per_mol": -5.6, "changing_bonds_ang": ["Si–O 2.81"]}, {"between": ["an adduct", "an adduct"], "is_a_saddle": true, "energy_kJ_per_mol": 14.0, "changing_bonds_ang": ["O–H 1.43", "O–H 1.06", "O–H 1.21", "O–H 1.21"]}, {"between": ["the reactants' complex", "intermediate 2"], "is_a_saddle": true, "energy_kJ_per_mol": 23.5, "changing_bonds_ang": ["Si–O 2.36", "O–H 1.02", "F–H 1.46"]}, {"between": ["intermediate 1", "an adduct"], "is_a_saddle": true, "energy_kJ_per_mol": 29.5, "changing_bonds_ang": ["Si–F 2.89"]}, {"between": ["intermediate 2", "an adduct"], "is_a_saddle": true, "energy_kJ_per_mol": 30.1, "changing_bonds_ang": ["Si–F 2.21", "F–H 1.14", "O–H 1.21"]}]}, "starts_in_the_search": 9183, "series": ["Si–OSiH₃, with F or OSiH₃ on the centre, in which what changes is the number of OSiH₃ groups on the centre", "Si(OSiH₃)–OSiH₃, with OH or F on the centre, in which what changes is the number of F groups on the centre", "Si(OSiH₃)F₂–OSiH₃ with each etchant"], "structures_ang": {"the separate cluster": ["F 0.261 2.665 0.626", "Si -0.542 1.388 0.104", "F -1.991 1.951 -0.260", "O 0.155 0.840 -1.214", "Si 0.895 -0.224 -2.245", "O -0.681 0.331 1.283", "Si -0.407 -1.057 2.145", "H 0.279 -0.064 -3.579", "H 0.693 -1.600 -1.737", "H 2.336 0.105 -2.293", "H 0.588 -1.880 1.422", "H 0.105 -0.674 3.479", "H -1.691 -1.781 2.269"], "the reactants' complex": ["F 1.889 -3.595 0.230", "Si 1.050 -2.221 0.144", "F 0.319 -2.233 1.564", "O 0.055 -2.449 -1.090", "Si -0.926 -1.712 -2.208", "O 2.170 -1.085 0.012", "Si 2.499 0.485 -0.413", "O -2.610 -0.888 1.296", "F -0.376 -0.028 0.143", "O -0.399 3.577 1.243", "O 0.015 1.077 2.509", "O -1.013 2.155 -1.114", "H -2.243 -1.386 -1.628", "H -1.108 -2.713 -3.286", "H -0.271 -0.512 -2.768", "H 2.148 1.410 0.682", "H 1.802 0.846 -1.664", "H 3.963 0.533 -0.638", "H -1.783 -0.592 0.842", "H -2.334 -1.654 1.819", "H -0.617 3.193 0.364", "H -0.238 2.779 1.793", "H -0.111 0.621 1.636", "H -0.760 0.821 3.031", "H -0.357 2.278 -1.816", "H -0.763 1.292 -0.681"], "saddle 1": ["F -2.366 -2.277 0.332", "Si -1.044 -1.323 0.224", "F -1.717 -0.020 0.880", "O -0.026 -2.166 1.145", "Si 1.531 -2.481 1.600", "O -0.854 -1.287 -1.380", "Si 0.254 -1.431 -2.605", "O 0.755 0.176 0.144", "F -0.042 2.264 -1.132", "O -2.206 1.457 -2.337", "O -0.492 3.438 1.117", "O 0.761 1.490 2.569", "H 2.399 -2.604 0.408", "H 1.506 -3.765 2.338", "H 2.029 -1.406 2.487", "H 1.329 -2.362 -2.192", "H 0.826 -0.108 -2.935", "H -0.467 -1.972 -3.778", "H 0.873 0.571 1.041", "H 0.484 0.966 -0.413", "H -2.254 0.510 -2.141", "H -1.377 1.762 -1.875", "H -1.450 3.452 1.259", "H -0.364 3.015 0.216", "H 0.305 2.259 2.140", "H 1.606 1.841 2.887"], "intermediate 1": ["F -1.730 0.646 -0.053", "Si -0.112 1.107 -0.348", "F 1.552 1.442 -0.576", "O -0.358 1.114 -1.992", "Si -1.675 0.854 -2.945", "O -0.332 2.512 0.509", "Si 0.648 3.762 0.944", "O 0.354 -0.326 0.449", "F -0.894 -2.110 1.306", "O -2.469 -2.872 -0.775", "O 2.748 -1.299 0.852", "O 1.391 -3.477 1.822", "H -2.195 -0.528 -2.788", "H -2.763 1.819 -2.653", "H -1.234 1.037 -4.349", "H 1.753 3.305 1.823", "H 1.218 4.448 -0.241", "H -0.192 4.726 1.696", "H -0.320 -1.184 0.877", "H 1.325 -0.570 0.558", "H -2.416 -2.130 -1.397", "H -1.905 -2.597 -0.018", "H 2.391 -2.123 1.272", "H 3.244 -0.847 1.552", "H 1.467 -3.640 2.774", "H 0.502 -3.068 1.702"], "saddle 2": ["F -1.671 0.267 -1.653", "Si -0.186 0.356 -0.957", "F 0.498 0.430 -2.538", "O 0.690 -1.002 -0.604", "Si 1.850 -1.899 -1.348", "O 0.379 1.872 -0.589", "Si 1.304 2.980 -1.385", "O -1.987 -2.452 1.011", "F 0.374 -0.162 2.531", "O 0.424 -2.861 2.483", "O -2.780 2.156 1.164", "O -0.975 0.199 0.641", "H 2.248 -2.959 -0.390", "H 3.040 -1.078 -1.680", "H 1.333 -2.537 -2.584", "H 0.639 3.456 -2.622", "H 2.638 2.427 -1.724", "H 1.480 4.129 -0.464", "H 0.498 -1.879 2.533", "H -1.775 -1.519 0.808", "H -1.197 -2.744 1.513", "H 1.134 -3.133 1.882", "H -2.443 3.000 0.822", "H -3.610 2.014 0.682", "H -1.643 0.905 0.836", "H -0.261 0.034 1.631"], "intermediate 2": ["F 0.582 0.622 -1.043", "Si -0.565 -0.463 -0.389", "F -1.697 -1.585 0.314", "O -1.198 -0.732 -1.899", "Si -2.443 -1.641 -2.481", "O -1.193 0.777 0.548", "Si -2.570 0.874 1.463", "O 0.956 2.307 1.564", "F 4.499 0.360 0.269", "O 3.072 0.151 -2.147", "O 2.540 0.092 1.612", "O 0.713 -1.374 0.214", "H -3.738 -1.237 -1.881", "H -2.499 -1.403 -3.944", "H -2.222 -3.088 -2.241", "H -2.667 2.284 1.911", "H -3.769 0.534 0.661", "H -2.499 -0.002 2.656", "H 0.172 1.867 1.168", "H 0.657 2.613 2.434", "H 3.654 0.220 -1.366", "H 2.175 0.285 -1.781", "H 3.647 0.254 0.864", "H 2.042 0.950 1.668", "H 1.922 -0.508 1.118", "H 0.431 -2.158 0.708"], "saddle 3": ["F -1.723 0.154 -2.035", "Si -1.387 -0.901 -0.867", "F -2.312 -2.120 -1.459", "O -2.127 -0.632 0.550", "Si -3.354 -1.135 1.538", "O -0.206 0.935 -0.137", "Si -0.281 1.503 1.414", "O 3.402 1.141 -0.148", "F 1.465 1.814 -1.729", "O 2.178 -1.178 0.565", "O 0.054 -1.624 -0.930", "O 1.585 -0.414 -3.177", "H -4.659 -0.865 0.891", "H -3.220 -2.586 1.810", "H -3.241 -0.368 2.797", "H 0.757 2.554 1.571", "H -1.610 2.094 1.697", "H -0.015 0.416 2.386", "H 3.429 1.785 0.575", "H 2.696 1.475 -0.770", "H 1.952 -1.133 1.506", "H 2.645 -0.324 0.367", "H 0.822 -1.349 -0.346", "H 0.476 1.325 -0.802", "H 1.568 0.446 -2.689", "H 1.106 -1.014 -2.579"], "the products' complex": ["F 1.702 1.556 -2.019", "Si 0.266 0.927 -1.687", "F -0.455 0.903 -3.118", "O 0.433 -0.575 -1.176", "Si 1.202 -1.989 -0.807", "O -2.756 -1.259 0.627", "Si -2.872 -1.688 -0.957", "O 1.388 3.491 0.825", "F -1.584 0.920 1.280", "O 2.617 1.019 1.257", "O -0.518 1.889 -0.686", "O 0.485 -0.127 2.511", "H 0.988 -2.948 -1.913", "H 0.622 -2.514 0.448", "H 2.648 -1.726 -0.637", "H -2.752 -0.502 -1.843", "H -1.823 -2.671 -1.334", "H -4.195 -2.328 -1.164", "H 0.654 3.151 0.280", "H 1.902 2.676 1.026", "H 1.878 0.551 1.723", "H 3.363 0.990 1.874", "H -2.293 -0.405 0.877", "H -0.991 1.493 0.154", "H -0.317 0.252 2.065", "H 0.409 -1.086 2.394"], "intermediate 3": ["F -1.022 -0.046 1.428", "Si -0.881 1.271 0.352", "F -1.945 2.093 1.288", "O -1.426 0.314 -0.896", "Si -1.625 0.620 -2.515", "O 0.751 1.373 0.660", "Si 1.858 2.589 0.448", "O 0.781 -3.150 0.444", "F -0.810 2.641 -0.684", "O 0.862 -1.521 2.741", "O 1.976 -0.929 -0.769", "O -1.772 -2.441 -0.412", "H -0.356 1.069 -3.133", "H -2.685 1.629 -2.742", "H -2.038 -0.665 -3.124", "H 2.173 2.779 -0.987", "H 1.363 3.858 1.029", "H 3.085 2.164 1.161", "H -0.143 -2.969 0.152", "H 0.239 -0.896 2.315", "H 0.846 -2.700 1.316", "H 1.712 -1.055 2.747", "H 1.568 -0.226 -0.234", "H 1.593 -1.758 -0.399", "H -2.424 -2.580 0.291", "H -1.679 -1.465 -0.478"], "held point 1": ["F -2.465 0.488 -1.820", "Si -2.248 1.116 -0.369", "F -3.701 1.651 0.036", "O -1.825 -0.039 0.639", "Si -1.060 -0.571 2.014", "O -1.260 2.355 -0.473", "Si -0.006 3.364 -0.080", "O -0.554 -2.366 -1.638", "F 1.316 0.598 0.377", "O 1.496 -3.558 -0.106", "O 0.808 -0.062 -1.992", "O 2.721 -1.373 1.138", "H -0.402 0.553 2.710", "H -2.126 -1.122 2.887", "H -0.119 -1.648 1.662", "H 0.381 3.185 1.332", "H -0.522 4.742 -0.271", "H 1.121 3.140 -1.005", "H -1.327 -2.171 -1.087", "H 0.760 -3.159 -0.622", "H -0.126 -1.483 -1.796", "H 1.937 -2.792 0.328", "H 1.004 0.257 -1.047", "H 0.405 0.687 -2.452", "H 2.181 -0.570 0.845", "H 3.612 -1.222 0.789"]}, "run_times": ["search by a learned potential (OrbMol-v2) plus a model of solvation (26 atoms): 642 s on 32 vCPUs (Intel Xeon).", "convergence of saddles, with the descents to their ends, by B3LYP-D4 in C-PCM water, in PySCF, 11 runs (26 atoms): 277 to 3,396 s each on 8 vCPUs (AMD EPYC, Intel Xeon).", "relaxation of the lowest candidates by B3LYP-D4 in C-PCM water, in PySCF, 5 runs (26 atoms): 430 to 637 s each on 8 vCPUs (AMD EPYC, Intel Xeon).", "vibrations by B3LYP-D4 in C-PCM water, in PySCF, 10 runs (13 to 26 atoms): 110 to 1,333 s each on 16 vCPUs (AMD EPYC, Intel Xeon).", "def2-TZVPD single points in PySCF, in four functionals in SMD water, and in ωB97M-V also in C-PCM and a vacuum, 19 runs (3 to 26 atoms): 18 to 1,230 s each on 4 vCPUs (AMD EPYC, Intel Xeon).", "search by a learned potential (OrbMol-v2) plus a model of solvation, 3 runs (13 atoms): 125 to 417 s each on 16 vCPUs (AMD EPYC).", "relaxation of the lowest candidates by B3LYP-D4 in C-PCM water, in PySCF, 5 runs (3 to 13 atoms): 17 to 294 s each on 4 vCPUs (AMD EPYC).", "vibrations by B3LYP-D4 in C-PCM water, in PySCF, 4 runs (3 to 13 atoms): 7 to 176 s each on 4 vCPUs (AMD EPYC, Intel Xeon).", "search by a learned potential (OrbMol-v2) plus a model of solvation, 3 runs (3 to 10 atoms): 10 to 237 s each on 4 vCPUs (AMD EPYC, Intel Xeon)."]}